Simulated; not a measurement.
{"formula": "PbIn2F4", "space_group": "I4/mmm", "property": "effective masses", "method": {"name": "r²SCAN+rVV10 without spin–orbit coupling or phonons, as the bare bands' conductivity masses, averaged over each edge's carriers at 300 K", "program": "The DFT code and BoltzTraP2 26.3.1", "known_error": "In our tests against HSE06 with spin–orbit coupling, r²SCAN's mean masses were 8% off for the electrons of 12 semiconductors and 13% off for the holes of nine, which were mostly too light."}, "notes": ["A carrier's mass is the harmonic mean over directions.", "The distance to the next band is the least at one k-point, among the states within 0.1 eV of the edge.", "Spin–orbit coupling on its heavy atoms can change the masses markedly.", "Coordinates of k are in the reciprocal axes of the conventional cell."], "caution": "The crystal's structure or ground state is in some doubt; see the notes after the results.", "structure": {"cell": {"a": 4.053, "c": 15.692}, "sites": [["Pb", "2a", 0, 0, 0], ["In", "4e", 0, 0, 0.316], ["F", "8g", 0, 0.5, 0.0967]], "relaxed_in": "r²SCAN+rVV10", "starting_structure": "a calculated one from the Alexandria database"}, "values": {"electron_mass_mₑ": 0.3, "electron_masses_by_direction_mₑ": {"in the ab plane": 0.23, "along c": 0.7}, "electron_density_of_states_mass_mₑ": 0.63, "effective_density_of_conduction_states_at_300_K_per_cm3": 1.3e+19, "conduction_bottom_at": "zone-boundary point k = (0.5, 0.5, 0)", "distance_to_the_next_conduction_band_eV": 0.25, "hole_mass_mₑ": 1.6, "hole_masses_by_direction_mₑ": {"in the ab plane": 2.7, "along c": 0.84}, "hole_density_of_states_mass_mₑ": 2.6, "effective_density_of_valence_states_at_300_K_per_cm3": 1.1e+20, "valence_top_at": "zone-boundary point k = (0, 0, 1)", "distance_to_the_next_valence_band_eV": "over 3"}, "ground_state": {"method": "r²SCAN+rVV10", "program": "dft", "energy_above_hull_meV_per_atom": 60, "magnetic_order": "none"}, "notes_on_the_results": {"notes": ["Holes, whose edge lies at the zone-boundary point k = (0, 0, 1): 2.72 mₑ in the ab plane and 0.84 along c, with a harmonic mean of 1.56. Their density-of-states mass, with all bands and valleys, is 2.65 mₑ. At the edge's own wavevector, the next band lies over 3 eV lower. Among the states within 0.1 eV of the edge, that vertical distance falls to about 3.22 eV.", "The remaining notes are on the crystal's structure and ground state.", "Spin–orbit coupling narrows the gap in r²SCAN+rVV10 little, if at all. In our tests on such compounds of Pb, Bi or Po, that gap was typically 20 to 30% narrower than HSE06's, which may itself be too wide."]}, "run_times": {"this_property": ["r²SCAN+rVV10 single point with band energies (7 atoms, 243 k-points, bands at 48 k-points): 6 s on 4 vCPUs (AMD EPYC).", "r²SCAN+rVV10 single point with band energies, 5 runs (7 atoms, 243 k-points): from 6 s (bands at 252 k-points) to 19 s (bands at 320 k-points) on 16 vCPUs (Intel Xeon), summing to 51 s.", "BoltzTraP2, band interpolation and Boltzmann transport (7 atoms, 3 bands, 688 irreducible k-points): 19 s on 4 vCPUs (AMD EPYC).", "Together these used 15 vCPU-minutes."]}}